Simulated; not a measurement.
{"formula": "La5InS8", "space_group": "I-4", "property": "band gap", "method": {"name": "HSE06, without phonons or spin–orbit coupling, but for the values that name the coupling", "program": "dft", "known_error": "In our tests on 150 semiconductors to which it gave 1 to 4 eV, HSE06 missed the measured gap by 0.3 eV on average, and was up to about 1 eV too narrow in ionic ones."}, "notes": ["HSE06's band edges were sought on its k-mesh, at points where the ground state's bands lie at or near their edges, and where its own levels pointed to a narrower gap. So a place that symmetry doesn't fix is usually taken from those bands, and is only rough.", "Coordinates of k are in the reciprocal axes of the conventional cell."], "structure": {"cell": {"a": 8.864, "c": 8.732}, "sites": [["La", "2a", 0, 0, 0], ["La", "8g", 0.1342, 0.248, 0.6198], ["In", "2c", 0, 0.5, 0.25], ["S", "8g", 0.0745, 0.3166, 0.9371], ["S", "8g", 0.0768, 0.1645, 0.3015]], "relaxed_in": "r²SCAN", "starting_structure": "a calculated one from the Alexandria database"}, "values": {"band_gap_eV": 1.44, "gap_type": "indirect", "valence_top_at": "zone-boundary point k = (0.5, 0.5, 0)", "conduction_bottom_at": "Γ", "least_direct_gap_eV": 1.88, "least_direct_gap_at": "near k = (0.44, 0.4, 0)", "band_gap_with_spin_orbit_eV": 1.44}, "ground_state": {"method": "r²SCAN", "program": "dft", "energy_above_hull_meV_per_atom": 38, "band_gap_eV": 1.05, "magnetic_order": "none"}, "notes_on_the_results": {"notes": ["Spin–orbit coupling doesn't change the gap in r²SCAN on this structure, and so is taken not to change HSE06's."]}, "run_times": {"this_property": ["HSE06 single point with band energies (14 atoms, 45 k-points, bands at 4 k-points): 51 s on 16 vCPUs (AMD EPYC).", "r²SCAN+SOC single point with band energies (14 atoms, 3×3×3 k-mesh, with a search for the band edges over many further k-points): 51 s on 16 vCPUs (AMD EPYC).", "Together these used 27 vCPU-minutes.", "Of these, the runs added for a study of the band edges with spin–orbit coupling (methods run: r²SCAN+SOC) used 14 vCPU-minutes.", "A calculation may also rest on runs that weren't added for it."]}}